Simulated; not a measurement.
{"formula": "CdSiO3", "space_group": "P2_1/c", "property": "relaxed structure and ground state", "method": {"name": "rVV10", "program": "VASP 6.6.1", "in_general": "The crystal is relaxed with density functional theory in VASP, a plane-wave PAW code, using rVV10, a nonlocal van der Waals functional, with spin. DFT starts from a learned potential's guess (PET-MAD or PET-OMat) where that lies near the starting structure, and from the starting structure too where the guess goes far. A few collinear magnetic orders are tried wherever a moment survives, and the relaxation keeps the starting symmetry unless such an order lowers it. All this is at 0 K, for perfectly ordered crystals, without zero-point energy, spin–orbit coupling or a Hubbard U. VASP gives the energies, forces and stresses, and our own optimiser moves the atoms and the cell, with the stress corrected for the finite cutoff."}, "values": {"volume_Å3_per_atom": 13.15, "density_g_per_cm3": 4.76, "formation_energy_eV_per_atom": -2.244, "band_gap_eV": 2.4, "least_direct_gap_eV": 2.45, "magnetic_order": "none"}, "structure": {"cell": {"a": 7.044, "b": 7.364, "c": 15.258, "beta": 94.63}, "sites": [["Cd", "4e", 0.0096, 0.1233, 0.2474], ["Cd", "4e", 0.2491, 0.627, 0.5974], ["Cd", "4e", 0.2543, 0.1184, 0.6021], ["Si", "4e", 0.2396, 0.164, 0.9101], ["Si", "4e", 0.2408, 0.5891, 0.9099], ["Si", "4e", 0.4546, 0.622, 0.3009], ["O", "4e", 0.0433, 0.1272, 0.8464], ["O", "4e", 0.0429, 0.6278, 0.8484], ["O", "4e", 0.2239, 0.1227, 0.0131], ["O", "4e", 0.2305, 0.6292, 0.014], ["O", "4e", 0.3044, 0.1232, 0.4005], ["O", "4e", 0.306, 0.622, 0.2134], ["O", "4e", 0.316, 0.1234, 0.2045], ["O", "4e", 0.4162, 0.6988, 0.8658], ["O", "4e", 0.4169, 0.0558, 0.8661]], "relaxed_in": "rVV10", "starting_structure": "a measured one from the Crystallography Open Database", "before_relaxation": {"space_group": "P2_1/c", "cell": {"a": 6.946, "b": 7.256, "c": 15.07, "beta": 94.79}, "sites": [["Cd", "4e", 0.0123, 0.1239, 0.2485], ["Cd", "4e", 0.2496, 0.6279, 0.5987], ["Cd", "4e", 0.2537, 0.1199, 0.6015], ["Si", "4e", 0.2385, 0.1612, 0.9101], ["Si", "4e", 0.2394, 0.5902, 0.9106], ["Si", "4e", 0.4539, 0.6233, 0.3014], ["O", "4e", 0.0431, 0.1232, 0.8463], ["O", "4e", 0.0428, 0.6305, 0.8491], ["O", "4e", 0.2259, 0.1201, 0.0132], ["O", "4e", 0.2314, 0.6289, 0.0148], ["O", "4e", 0.2977, 0.1239, 0.4004], ["O", "4e", 0.3046, 0.6241, 0.2141], ["O", "4e", 0.3173, 0.1255, 0.2045], ["O", "4e", 0.4158, 0.6982, 0.8667], ["O", "4e", 0.4167, 0.0551, 0.8659]]}}, "measured": ["Measured at an unlisted temperature: a = 6.946 Å, b = 7.256 Å, c = 15.070 Å and β = 94.79° (Weil, Acta Crystallographica E, 2005; COD 2206022). The relaxed volume is 4.2% larger. In the measured cell, the relaxed fractional coordinates put every atom within 0.05 Å of its measured place."], "notes_on_the_results": {"notes": ["Relaxed CdSiO₃: space group P2_1/c, 60 atoms in the primitive cell, 13.15 Å³ per atom, 4.76 g/cm³", "Neighbours: Cd1, Cd2 and Cd3 have 6 O at 2.20 to 2.57 Å [CdO₆ octahedron, uneven bonds, angles 64 to 110°; more O from 3.00 Å]. Si1, Si2 and Si3 have 4 O at 1.61 to 1.68 Å [SiO₄ tetrahedron, angles 101 to 122°]. O1, O2, O6 and O7 have 1 Si at 1.62 to 1.65 Å and 3 Cd at 2.28 to 2.57 Å. O3 and O4 have 1 Si at 1.61 to 1.62 Å and 2 Cd at 2.20 to 2.34 Å. O5 has 2 Si at 1.64 Å (146° apart). O8 and O9 have 2 Si at 1.66 to 1.68 Å (140 to 141° apart) and 1 Cd at 2.41 to 2.43 Å. The shortest Cd–Si distance is 3.09 Å, Si–Si 3.13 Å and Cd–Cd 3.48 Å.", "Formation energy: −2.244 eV per atom, from hcp Cd (space group P6_3/mmc), Si (space group Fd-3m) and O₂ molecules.", "Magnetism: no moments survive from a start with parallel spins.", "Band gap (rVV10): 2.40 eV, indirect, from a point near k = (0.46, 0, 0.34) to Γ. The least direct gap is 2.45 eV, at Γ. Here k is in the reciprocal axes of the conventional cell."]}, "run_times": {"this_calculation": ["The learned potential PET-MAD, first guess at the structure, which DFT may not use (60 atoms): 13 s on 4 vCPUs (Intel Xeon).", "VASP, rVV10 single point, 2 runs (60 atoms): 10 min (8 k-points, spin-polarised, light settings) and 11 min (24 k-points) on 32 vCPUs.", "The learned potential PET-OMat, finite-difference Hessian to precondition DFT's relaxation (60 atoms): 15 s on 4 vCPUs (Intel Xeon).", "VASP, rVV10 relaxation (60 atoms, 8 k-points, 3 steps): 15 min on 32 vCPUs (Intel Xeon).", "VASP, rVV10 single point with band energies (60 atoms, 18 k-points, bands at 81 k-points): 41 min on 32 vCPUs (AMD EPYC).", "Together these used 41 vCPU-hours."]}}